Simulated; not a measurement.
{"formula": "LaGaV2O8", "space_group": "P-3m1", "property": "relaxed structure and formation energy", "method": {"name": "r²SCAN", "program": "dft", "known_error": "On oxides and halides in our tests, it missed measured formation enthalpies by 0.07 eV per atom and volumes by 1% on average. Its competing phases and elements may have used one too. Put on one zero, their energies agreed within 0.13 meV per atom in nine of ten, but about one magnetic run in fifty ended in another state."}, "notes": ["A learned potential took the relaxation's first steps, and DFT finished it. No distortion of lower symmetry was looked for, except any that an order of spins or orbitals brings, so the crystal may be unstable against one.", "The hull is built from a list of measured and predicted phases of these elements, in the same method. Most of those were relaxed by a learned potential and then loosely by DFT, which in a few left the potential's cell as it was.", "In our tests the cohesive energies of 22 transition metals missed by 0.4 eV per atom on average, and a compound carries its elements' errors in proportion.", "A label such as O1 counts that element's sites, in the structure's order.", "Our list of phases has no other structure of this formula, so none was compared.", "In our tests on thirteen oxides of pentavalent V, the gap in r²SCAN was from 13% narrower than the measured one to 30% wider, and more often wider."], "structure": {"cell": {"a": 5.452, "c": 6.572}, "sites": [["La", "1a", 0, 0, 0], ["Ga", "1b", 0, 0, 0.5], ["V", "2d", "1/3", "2/3", 0.2375], ["O", "2d", "1/3", "2/3", 0.9859], ["O", "6i", 0.1583, 0.8417, 0.3096]], "relaxed_in": "r²SCAN", "before_relaxation": {"source": "a calculated one from the Alexandria database", "space_group": "P-3m1", "cell": {"a": 5.55, "c": 6.603}, "sites": [["La", "1a", 0, 0, 0], ["Ga", "1b", 0, 0, 0.5], ["V", "2d", "1/3", "2/3", 0.2362], ["O", "2d", "1/3", "2/3", 0.9817], ["O", "6i", 0.1571, 0.8429, 0.3066]]}}, "values": {"formation_energy_eV_per_atom": -2.757, "energy_above_hull_meV_per_atom": 52, "cohesive_energy_eV_per_atom": 5.99, "band_gap_eV": 3.69, "gap_is_direct": false, "least_direct_gap_eV": 3.87, "density_g_per_cm3": 4.3, "volume_Å3_per_atom": 14.1, "magnetic_order": "none", "dimensions_of_bonding": 3, "is_polar": false, "nearest_neighbours_Å": {"V–O": 1.65, "Ga–O": 1.95, "La–O": 2.52}, "neighbours": {"La": "12 O (6 at 2.52 and 6 at 3.15 Å)", "Ga": "6 O at 1.95 Å [GaO₆ octahedron, angles 83 to 97°]", "V": "4 O (1 at 1.65 and 3 at 1.72 Å) [VO₄ tetrahedron, angles 106 to 113°]", "O1": "1 V at 1.65 Å and 3 La at 3.15 Å", "O2": "1 V at 1.72 Å, 1 Ga at 1.95 Å (V–O–Ga 156°) and 1 La at 2.52 Å"}, "shortest_distances_of_other_pairs_Å": {"La–Ga": 3.29, "La–V": 3.51, "Ga–V": 3.59}, "lowest_mixture_of_other_formulas": [{"formula": "GaVO4", "space_group": "Cmcm", "share_of_atoms": 0.5, "formation_energy_eV_per_atom": -2.331, "structure_is_by_analogy": true}, {"formula": "LaVO4", "space_group": "I4_1/amd", "share_of_atoms": 0.5, "formation_energy_eV_per_atom": -3.287, "structure_is_from": "the Materials Project"}], "energy_above_that_mixture_meV_per_atom": 52}, "notes_on_the_results": {"notes": ["Through its 12 O, La shares faces with 2 Ga, and edges with 6 La and 6 V. Through its 6 O, Ga shares faces with 2 La, and corners with 6 V. Through its 4 O, V shares edges with 3 La, and corners with 3 Ga.", "The formation energy is relative to double hcp La, α-Ga, bcc V and O₂ molecules.", "The LaVO₄ in the mixture lies 10 meV per atom below a measured form, which is in space group P2_1/c (COD 2300278).", "No moments survive from a start with parallel spins.", "The band gap is indirect, from Γ to M. The least direct gap lies at Γ."]}, "run_times": {"relaxation_and_ground_state": ["The learned potential PET-OMat, first guess at the structure, which DFT may not use (12 atoms): 13 s on 4 vCPUs (AMD EPYC).", "r²SCAN single point, 2 runs (12 atoms): 13 s (72 k-points, spin-polarised) and 15 s (288 k-points) on 4 vCPUs (AMD EPYC).", "r²SCAN relaxation (12 atoms, 72 k-points, 7 steps): 19 s on 4 vCPUs (AMD EPYC).", "r²SCAN single point with band energies, 2 runs (12 atoms, 72 k-points): 8 s (bands at 11 k-points) and 12 s (bands at 78 k-points) on 4 vCPUs (AMD EPYC).", "Together these used 5.3 vCPU-minutes."]}}